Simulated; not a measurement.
{"formula": "Pd6GeSi2", "space_group": "P-62m", "property": "electric field gradients and quadrupole couplings", "method": {"name": "r²SCAN", "program": "our DFT code", "known_error": "In our tests on 74 crystals, 83 quadrupole couplings of various elements lay typically 10% from the measured ones, and within 25% four times in five, though small ones can be far off."}, "notes": ["The gradients are for atoms at rest. Vzz is the tensor's principal value of largest size. A coupling is the size of eQVzz/h, for the isotope's tabulated quadrupole moment Q (Stone, IAEA, INDC(NDS)-0833, 2021). A site's number counts its element's sites in the structure's order."], "caution": "Some of these results are doubtful; see the notes after them.", "structure": {"cell": {"a": 6.527, "c": 3.53}, "sites": [["Pd", "3f", 0.3955, 0, 0], ["Pd", "3g", 0.7265, 0, 0.5], ["Ge", "1a", 0, 0, 0], ["Si", "2d", "1/3", "2/3", 0.5]], "relaxed_in": "r²SCAN", "starting_structure": "a calculated one from the Open Quantum Materials Database"}, "values": {"sites": {"Pd1": {"Vzz_1e21_V_per_m2": -2.89, "asymmetry": 0.1, "isotope": "105Pd", "quadrupole_coupling_size_MHz": 46.2, "highest_NQR_line_MHz": 13.8}, "Pd2": {"Vzz_1e21_V_per_m2": -2.08, "asymmetry": 0.27, "isotope": "105Pd", "quadrupole_coupling_size_MHz": 33.2, "highest_NQR_line_MHz": 9.8}, "Ge": {"Vzz_1e21_V_per_m2": 0.57, "asymmetry": 0.0, "Vzz_axis": "along c", "isotope": "73Ge", "quadrupole_coupling_size_MHz": 2.71, "highest_NQR_line_MHz": 0.452}, "Si": {"Vzz_1e21_V_per_m2": 3.35, "asymmetry": 0.0}}}, "ground_state": {"method": "r²SCAN", "program": "our DFT code", "energy_above_hull_meV_per_atom": 37, "magnetic_order": "none"}, "notes_on_the_results": {"notes": ["At Ge, a coarser mesh of k-points changes the gradient by 8%.", "By Löwdin's projections, Ge's p orbital along the axis of Vzz holds 0.94 electrons, and the two across it 1.00 each on average. These counts move charge from anions to cations, so they compare only between sites with like neighbours, and to about 0.03 electron. In our tests an imbalance of under 0.2 electron followed the gradient poorly.", "The gradient at Pd1 and Pd2 is what is left of large parts that cancel. In our repeats of gradients over 0.3 × 10²¹ V/m² that passed our other checks, our DFT code's and VASP's sizes differed by over a quarter at 3 of 36 sites of Pd and 12 of 55 of Pt.", "At Pd1, Pd2 and Si, a coarser mesh of k-points may change the gradient by up to a quarter, or by 0.04 × 10²¹ V/m² where it is small.", "The remaining notes are on the crystal's structure and ground state.", "The crystal lies 37 meV per atom above another structure of this formula, one from our own calculations in space group P-6."]}, "run_times": {"this_property": ["Our DFT code, r²SCAN single point with electric field gradients (9 atoms, 3,887 k-points): 25 s on 16 vCPUs (AMD EPYC).", "Our DFT code, r²SCAN single point with electric field gradients (9 atoms, 1,800 k-points): 49 s on 4 vCPUs (AMD EPYC).", "Our DFT code, r²SCAN single point (9 atoms, 896 k-points): 40 s on 4 vCPUs (AMD EPYC).", "Together these used 13 vCPU-minutes."]}}